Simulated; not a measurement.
{"formula": "BaAu4Al", "space_group": "C2/m", "property": "optical response and colour of a metal", "method": {"name": "r²SCAN", "program": "dft", "known_error": "In our tests on 21 metals, its reflectance near 633 nm missed the measured one by 4 percentage points in the median, but by 19 to 28 in copper, TiN and AuAl₂, and in an earlier test by 38 in VN."}, "notes": ["The spectrum is that of independent particles, without local fields or spin–orbit coupling. The free electrons' damping isn't calculated, but taken as 0.1 eV. The transitions between bands are smeared by 0.1 eV, and their lifetimes, which would smooth peaks and dips, are left out.", "A reflectance is a flat surface's at normal incidence, and the colour is that of its mirror reflection in daylight. They and ε are means over polarisations. The film is free-standing and has that mean ε, and the sunlight is AM1.5G. The sphere is far smaller than the wavelength, and a value for a range is a mean over photon energy.", "r²SCAN puts the filled d bands of Au too high, so any transitions from them begin too low, in a true metal by some tenths of an eV.", "The lowest plasmon is taken as the first energy at which ε₁ rises through zero with an ε₂ under 2, or under 5 if that zero is sharp."], "structure": {"cell": {"a": 13.295, "b": 6.357, "c": 6.522, "beta": 89.41}, "sites": [["Ba", "4i", 0.2066, 0, 0.8322], ["Au", "4g", 0, 0.2467, 0], ["Au", "4i", 0.2735, 0, 0.337], ["Au", "8j", 0.0947, 0.2214, 0.385], ["Al", "4i", 0.4591, 0, 0.3021]], "relaxed_in": "r²SCAN", "starting_structure": "a calculated one from the Alexandria database"}, "values": {"unscreened_plasma_energy_of_free_electrons_eV": 3.91, "least_unscreened_plasma_energy_over_polarisations_eV": 3.59, "polarisation_of_plasmon_and_onset": "in the direction in which the crystal conducts best", "lowest_plasmon_eV": null, "interband_onset_eV": null, "reflectance_percent": {"450 nm": 54, "550 nm": 57, "633 nm": 59, "650 nm": 60}, "permittivity_at_633_nm": {"ε1": -5.7, "ε2": 16}, "interband_ε2": {"0.5 eV": 63, "0.75 eV": 52, "1 eV": 38, "1.25 eV": 29, "1.5 eV": 24, "2 eV": 16, "3 eV": 8.4, "5 eV": 4.8}, "plasmonic_quality_−ε1/ε2_at_633_nm": 0.35, "colour_CIELAB": {"L*": 81, "a*": -1, "b*": 3, "C*": 3}, "sunlight_absorbed_by_an_opaque_piece_percent": 38, "daylight_through_a_10_nm_film_percent": 28, "width_of_hyperbolic_range_eV": 0.0, "absorption_of_a_small_sphere_in_water_um2_per_um3": {"400 to 700 nm": 22, "700 to 1350 nm": 5.3}, "mean_interband_ε2_from_800_to_2500_nm": 40}, "ground_state": {"method": "r²SCAN", "program": "dft", "energy_above_hull_meV_per_atom": 85, "magnetic_order": "none"}, "notes_on_the_results": {"notes": ["The free electrons' plasma energy is 3.91 eV (4.1 at 4° from c, 4.0 along b and 3.6 nearly perpendicular to the bc plane). The plasmon is given for light polarised in the direction in which the crystal conducts best. That polarisation's ε₁ first rises through zero at 6.22 eV, but with an ε₂ of 3.8 that is too damped to count as a plasmon. With such a loss a zero counts only if its width is under a fifth of its energy, and this one's width is more than that energy. That polarisation has no plasmon up to 20 eV.", "For light polarised in the direction in which the crystal conducts best, the ε₂ of the transitions between bands is already over 1 at 0.3 eV, the lowest energy that is looked at, so no onset is given.", "At 633 nm, by axis, ε is −9.8 + 13i at 42° from c, −4.4 + 22i along b and −3.0 + 14i at 42° from a. Depending on the polarisation, the reflectance runs from 53 to 65%, a contrast of 12 points.", "The absorption of a small sphere of it in water has no strong, clear peak between 0.5 and 5 eV, but rises to 83 μm² per μm³ by 5 eV. The sphere's plasmon needs ε₁ near −3.5 and a small ε₂.", "From 5.84 eV to 7.06 eV, ε₁ is negative for one polarisation and positive for another, and that is the widest of several such stretches. But to count as hyperbolic it has to be larger in size than ε₂ in both, and no such range is 0.05 eV wide. Within that stretch it comes nearest at 6.32 eV, where ε is −0.40 + 3.5i at 20° from a and 0.18 + 4.1i at 21° from c."]}, "run_times": {"this_property": ["r²SCAN single point with independent-particle optics (12 atoms, 240 k-points, 120-point k-mesh for the optics, 179 bands, k·p interpolation between the k-points): 41 s on 16 vCPUs (AMD EPYC)."]}}